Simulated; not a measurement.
{"subject": "Segregation of Sn to the coincidence interface of Ru(0001) with Ti(0001)", "series": ["Guests at the coincidence interface of Ru(0001) with Ti(0001), in which the guest changes", "Sn at the interfaces of Ru (hcp), in which the other material or the faces that meet changes"], "method": "Plane-wave PAW r²SCAN, at a cutoff of 450 eV, with no spin–orbit coupling, zero-point energy or entropy. The periodic cell has 148 sites and one guest for every 1.01 nm² of the interface, 10.8 Å from its images. Its size is fixed, and its second interface, whose atoms are held, is 12.8 Å away across the Ru. The learned potential PET-MAD proposed forms at the interface from 27 starts. r²SCAN relaxed 8 of those forms, mostly the likeliest to be lowest. The perfect crystal, in a cell of 96 sites, was searched likewise. The starts had the guest both on sites and in holes, and an atom that it replaces goes to the perfect crystal. A guest beside a vacancy wasn't tried, and a large one may lie lower there. Nor was it tried on the sites of the Ti or inside that, where it may lie lower. Relaxations ran to 0.015 eV/Å, looser than the program's default, on 4 k-points with a Gaussian smearing of 0.25 eV. Each energy is a single point on 25 k-points, at a smearing of 0.15 eV, with a search for lower electronic states, extrapolated to no smearing. In those the program solves a few k-points and interpolates to the rest, which isn't its default, and the search's trials take a coarser mesh. The other cells' meshes are about as dense. The other methods are such single points on r²SCAN's lowest structures, scaled to their own volume of Ru: PBEsol (360 eV, lengths × 0.9954) and RPBE (360 eV, lengths × 1.0116). Neighbours are an element's atoms up to 1.25 times as far as its nearest. A Bader charge is left out where the program warned that the basins are ill-defined. A segregation energy is a form's energy less that of the guest's lowest form in the perfect crystal, so a negative one means that the interface binds it. Whether the guest would dissolve or precipitate isn't tested.", "known_errors": "In our tests on 6 cases at interfaces, twice the area moved the lowest segregation energy by 0.04 eV on average (8% of the mean size, and at most 0.11 eV), and the change in the work of separation by 0.07 eV on average (8% of the mean size, and at most 0.18 eV). Harder searches on other potentials found a form over 0.05 eV lower, in the bulk or at the interface, in none of 20 random cases, and on the faces in 4 of 20. None of those tests had a compound wire or SiO2. ", "lab_check": "Too few measurements could be compared to pass or fail our segregation energies at interfaces. Against the only one, a loosely measured enthalpy at Al's interface with Al₂O₃, r²SCAN bound the guest too weakly, by 57% of the measured size.", "clean_interface": {"method": "r²SCAN", "surface_cells_of_wire_and_partner": [16, 13], "angle_between_their_shortest_lattice_vectors_deg": 13.9, "wire_strain_percent": 0, "partner_principal_strains_percent": [2.2, 2.2], "wire_thickness_A": 12.8, "partner_thickness_A": 9.0, "wire_atoms_in_a_full_layer": 16, "wire_atoms_added_at_the_interface": 0, "wires_outer_layers": [{"atoms": 16, "spacing_from_the_partners_first_layer_A": 2.14}], "pairs_across_the_interface": {"Ru-Ti": {"shortest_A": 2.32, "within_3.67_A": {"pairs_per_nm2": 53.3, "mean_A": 2.91}}}, "work_of_separation_J_m2": 5.01, "work_of_parting_one_layer_within_the_wire_J_m2": 4.37, "found_by": "learned potentials' searches over translations and the number of the wire's atoms, with the lowest forms relaxed in r²SCAN. The orientation and termination were chosen, and the interface was kept sharp."}, "in_the_perfect_crystal": [{"form": "in place of Ru", "r²SCAN": {"site_without_the_guest": {"neighbours": "12 Ru at a mean 2.67 Å", "Voronoi_volume_A3": 13.5}, "guest_to_neighbours_A": {"Ru": [2.72, 2.72, 2.72, 2.72, 2.72, 2.72, 2.76, 2.76, 2.76, 2.76, 2.76, 2.77]}, "guest_Voronoi_volume_A3": 14.5, "largest_move_of_the_host_A": 0.08, "guest_Bader_charge_e": 0.64, "guest_Hirshfeld_moment_muB": 0.0}, "PBEsol": {"guest_Hirshfeld_moment_muB": 0.0}, "RPBE": {"guest_Hirshfeld_moment_muB": 0.0}}], "at_the_interface": [{"form": "in place of Ru, 1.1 Å from the plane", "such_places_per_nm2": 2.96, "r²SCAN": {"site_without_the_guest": {"neighbours": "3 Ti at a mean 2.77 Å and 9 Ru at a mean 2.69 Å", "Voronoi_volume_A3": 13.9}, "guest_to_neighbours_A": {"Ru": [2.71, 2.71, 2.72, 2.74, 2.74, 2.76, 2.76, 2.8, 2.84], "Ti": [2.8, 2.84, 2.98]}, "guest_Voronoi_volume_A3": 15.3, "largest_move_of_the_host_A": 0.22, "guest_Hirshfeld_moment_muB": 0.0, "segregation_energy_eV": -0.61}, "PBEsol": {"guest_Hirshfeld_moment_muB": 0.0}, "RPBE": {"guest_Hirshfeld_moment_muB": 0.0}}, {"form": "in place of Ru, 1.1 Å from the plane", "such_places_per_nm2": 0.99, "r²SCAN": {"site_without_the_guest": {"neighbours": "9 Ru at a mean 2.69 Å and 3 Ti at a mean 2.73 Å", "Voronoi_volume_A3": 13.9}, "guest_to_neighbours_A": {"Ru": [2.72, 2.72, 2.72, 2.75, 2.75, 2.75, 2.81, 2.81, 2.81], "Ti": [2.83, 2.84, 2.84]}, "guest_Voronoi_volume_A3": 15.2, "largest_move_of_the_host_A": 0.11, "guest_Hirshfeld_moment_muB": 0.0, "segregation_energy_eV": -0.59}}, {"form": "in place of Ru, 3.2 Å from the plane", "such_places_per_nm2": 2.96, "r²SCAN": {"site_without_the_guest": {"neighbours": "12 Ru at a mean 2.68 Å", "Voronoi_volume_A3": 13.6}, "guest_to_neighbours_A": {"Ru": [2.73, 2.74, 2.74, 2.75, 2.76, 2.76, 2.77, 2.79, 2.79, 2.8, 2.8, 2.82]}, "guest_Voronoi_volume_A3": 15.0, "largest_move_of_the_host_A": 0.25, "guest_Bader_charge_e": 0.62, "guest_Hirshfeld_moment_muB": 0.0, "segregation_energy_eV": -0.54}}, {"form": "in place of Ru, 1.0 Å from the plane", "such_places_per_nm2": 2.96, "r²SCAN": {"site_without_the_guest": {"neighbours": "2 Ti at a mean 2.61 Å and 9 Ru at a mean 2.70 Å", "Voronoi_volume_A3": 14.0}, "guest_to_neighbours_A": {"Ru": [2.7, 2.73, 2.74, 2.75, 2.75, 2.77, 2.8, 2.84, 2.86], "Ti": [2.73, 2.9, 3.06]}, "guest_Voronoi_volume_A3": 15.5, "largest_move_of_the_host_A": 0.25, "guest_Hirshfeld_moment_muB": 0.0, "segregation_energy_eV": -0.54}}, {"form": "in place of Ru, 1.1 Å from the plane", "such_places_per_nm2": 2.96, "r²SCAN": {"site_without_the_guest": {"neighbours": "2 Ti at a mean 2.61 Å and 9 Ru at a mean 2.70 Å", "Voronoi_volume_A3": 14.0}, "guest_to_neighbours_A": {"Ru": [2.68, 2.72, 2.74, 2.76, 2.78, 2.78, 2.79, 2.8, 2.82], "Ti": [2.72, 2.86, 3.1]}, "guest_Voronoi_volume_A3": 15.4, "largest_move_of_the_host_A": 0.22, "guest_Hirshfeld_moment_muB": 0.0, "segregation_energy_eV": -0.49}}, {"form": "in place of Ru, 1.1 Å from the plane", "such_places_per_nm2": 2.96, "r²SCAN": {"site_without_the_guest": {"neighbours": "1 Ti at a mean 2.38 Å and 9 Ru at a mean 2.69 Å", "Voronoi_volume_A3": 14.0}, "guest_to_neighbours_A": {"Ru": [2.67, 2.7, 2.71, 2.74, 2.74, 2.79, 2.82, 2.82, 2.85], "Ti": [2.69, 3.01, 3.1]}, "guest_Voronoi_volume_A3": 15.4, "largest_move_of_the_host_A": 0.29, "guest_Hirshfeld_moment_muB": 0.0, "segregation_energy_eV": -0.48}}, {"form": "in place of Ru, 1.1 Å from the plane (the roomiest site)", "such_places_per_nm2": 2.96, "r²SCAN": {"site_without_the_guest": {"neighbours": "1 Ti at a mean 2.32 Å and 9 Ru at a mean 2.68 Å", "Voronoi_volume_A3": 14.0}, "guest_to_neighbours_A": {"Ti": [2.64], "Ru": [2.65, 2.71, 2.73, 2.75, 2.76, 2.77, 2.78, 2.8, 2.85]}, "guest_Voronoi_volume_A3": 15.7, "largest_move_of_the_host_A": 0.32, "guest_Hirshfeld_moment_muB": 0.0, "segregation_energy_eV": -0.39}}, {"form": "in place of Ru, 3.3 Å from the plane (the tightest site)", "such_places_per_nm2": 0.99, "r²SCAN": {"site_without_the_guest": {"neighbours": "12 Ru at a mean 2.66 Å", "Voronoi_volume_A3": 13.4}, "guest_to_neighbours_A": {"Ru": [2.72, 2.72, 2.72, 2.72, 2.72, 2.73, 2.74, 2.74, 2.74, 2.77, 2.78, 2.78]}, "guest_Voronoi_volume_A3": 14.5, "largest_move_of_the_host_A": 0.15, "guest_Bader_charge_e": 0.65, "guest_Hirshfeld_moment_muB": 0.0, "segregation_energy_eV": -0.02}}], "lowest_form": {"segregation_energy_eV": {"r²SCAN": -0.61, "PBEsol": -0.69, "RPBE": -0.55}, "agreement": "The methods agree on the sign. In r²SCAN, PBEsol and RPBE the interface binds the guest. They span 0.14 eV, or 20% of the largest."}, "cohesion": {"method": "The cell is parted between its two materials by 13 Å of vacuum, with a dipole correction, and relaxed. The change in the work of separation is the guest's energy on the faces less that in its lowest form at the interface (Rice and Wang's measure), so a positive one strengthens it and a negative one embrittles it. This is ideal brittle parting, with no plasticity, and it matters only as far as the guest gathers there. r²SCAN relaxed 3 of the potential's forms on the faces. The two materials stay joined at the cell's second interface.", "lab_check": "This sort missed its lab check, of the sign of a guest's effect on adhesion. With the guest in the lowest form that counted on either face, r²SCAN (in some cases r²SCAN+rVV10) had the right sign in 12 of 13 cases where it lowers a measured adhesion, and in 6 of 11 where it raises one (3 of 11 before we found values on oxides' faces unsound, and stopped counting them). With the guest kept on the wire's face those were 9 of 13 and 9 of 11. Most of the measurements are loose, and a bare face can be far more reactive than a real one.", "doubts": ["Some of these results are doubtful; see the notes after them."], "with_the_guest_on_the_face_of_the_wire": {"form": "in place of Ru, 0.4 Å beyond the outermost plane of the face of Ru", "r²SCAN": {"site_without_the_guest": {"neighbours": "9 Ru at a mean 2.66 Å"}, "guest_off_that_site_A": 0.44, "guest_to_neighbours_A": {"Ru": [2.82, 2.82, 2.82, 2.82, 2.82, 2.82, 2.96, 2.96, 2.96]}, "largest_move_of_the_host_A": 0.09, "guest_Bader_charge_e": 0.36, "guest_Hirshfeld_moment_muB": 0.0, "change_in_work_function_eV": -0.05, "segregation_energy_eV": -2.5}, "PBEsol": {"guest_Hirshfeld_moment_muB": 0.0}, "RPBE": {"guest_Hirshfeld_moment_muB": 0.0}, "change_in_work_of_separation_eV_per_guest": {"r²SCAN": -1.89, "PBEsol": -1.87, "RPBE": -1.79}, "at_this_coverage": {"r²SCAN": {"J_m2": -0.3, "percent_of_the_clean_work": -6.0}}, "agreement": "The methods agree on the sign. In r²SCAN, PBEsol and RPBE it lowers the work of separation of the interface. They span 0.10 eV, or 5% of the largest."}, "with_the_guest_on_the_face_of_the_other_material": {"form": "added, 2.1 Å beyond the outermost plane of the face of Ti", "r²SCAN": {"guest_to_neighbours_A": {"Ti": [2.61]}, "largest_move_of_the_host_A": 0.5, "guest_Hirshfeld_moment_muB": 0.02, "change_in_work_function_eV": 0.36, "segregation_energy_eV": -1.63}, "PBEsol": {"guest_Hirshfeld_moment_muB": 0.08}, "RPBE": {"guest_Hirshfeld_moment_muB": 0.07}, "change_in_work_of_separation_eV_per_guest": {"r²SCAN": -1.01}, "at_this_coverage": {"r²SCAN": {"J_m2": -0.16, "percent_of_the_clean_work": -3.2}}}, "notes_on_the_results": {"doubts": ["In r²SCAN, PBEsol and RPBE, on the faces, the cell without the guest is magnetic, and the guest can change its moments.", "The clean Ru parts more easily within itself, so this isn't where the joint would break, and its own atoms may also gain by staying on the other face."]}}, "structure": {"about": "The lowest form at the interface, relaxed in r²SCAN, in Å, from the guest outwards. The interface is normal to z.", "cell": [[10.817, 0.0, 0.0], [-5.408, 9.368, 0.0], [-5.408, 3.123, 21.861]], "atoms": "Sn 0.00 0.00 0.00; Ru 1.36 -0.78 -2.21; Ru -1.35 -2.35 0.04; Ru -1.41 -0.75 -2.20; Ru 2.74 0.04 0.01; Ru -0.02 1.62 -2.22; Ru -1.43 2.36 0.01; Ru 1.36 2.40 0.05; Ti -1.66 0.15 2.25; Ru 1.44 -2.40 0.02; Ru -2.84 0.04 0.09; Ti 1.44 0.97 2.24; Ti 0.41 -2.03 2.15; Ru -0.01 -3.07 -2.20; Ru 2.68 1.59 -2.16; Ru -2.73 1.57 -2.18; Ti -0.76 3.13 2.16; Ti 3.40 -1.20 2.13; Ti -2.51 -2.72 2.15; Ru -0.02 0.03 -4.28; Ti 0.09 -0.33 4.46; Ru 0.06 -4.62 -0.11; Ru -2.71 -3.08 -2.17; Ru 4.03 -0.77 -2.17; Ru 0.01 4.65 -0.01; Ru 3.99 2.42 -0.02; Ru 2.70 -3.11 -2.20; Ru -4.09 -0.75 -2.17; Ru 4.05 -2.37 0.00; Ru -1.35 3.91 -2.20; Ru 1.35 3.93 -2.17; Ti -3.53 2.33 2.14; Ru -4.15 2.37 -0.11; Ti 2.05 3.77 2.14; Ti -4.46 -0.60 2.16; Ru 1.34 -2.32 -4.31; Ru -1.37 -2.31 -4.30; Ru 2.69 0.04 -4.30; Ru 1.34 2.38 -4.30; Ru -2.74 0.03 -4.30; Ru -1.38 2.37 -4.30; Ti 2.53 -3.99 2.15; Ti -1.99 1.85 4.47; Ti 0.87 2.58 4.48; Ru 5.32 0.02 -0.01; Ru -2.67 -4.61 0.00; Ru -2.69 4.61 -0.07; Ti -2.85 -1.07 4.48; Ti 3.02 0.40 4.48; Ti 2.15 -2.43 4.45; Ti -0.77 -3.21 4.42; Ru -4.07 3.92 -2.22; Ru -5.45 1.58 -2.20; Ru 4.04 -2.31 -4.28; Ru -0.02 -4.64 -4.30; Ru 4.02 2.37 -4.28; Ru -4.08 2.36 -4.30; Ti -1.19 4.73 4.41; Ru 5.40 -3.11 -2.15; Ru 1.33 -0.75 -6.44; Ru -1.37 -0.75 -6.44; Ru -0.02 1.60 -6.44; Ti -4.88 1.13 4.42; Ti 5.46 -3.38 2.10; Ru 5.38 0.02 -4.28; Ru 2.70 -4.65 -4.30; Ti -1.56 0.13 6.74; Ti 5.04 -1.77 4.41; Ti 1.32 0.85 6.76; Ti -3.69 -3.92 4.42; Ti -6.47 1.54 2.16; Ti 0.47 -2.07 6.71; Ru 6.75 -2.31 -0.04; Ru -0.02 -3.09 -6.44; Ru 2.68 1.60 -6.44; Ru -2.72 1.60 -6.44; Ti -4.12 4.01 4.39; Ti -0.79 3.06 6.73; Ru 2.67 -3.09 -6.45; Ru 4.03 -0.74 -6.44; Ti 3.40 -1.30 6.75; Ti -2.42 -2.78 6.75; Ti -5.93 4.42 2.11; Ti -3.65 2.29 6.70; Ti -4.51 -0.58 6.74; Ru -6.77 3.94 -2.19; Ru 6.74 -2.31 -4.29; Ru 5.40 -4.66 -4.29; Ru 1.33 -5.43 -6.44; Ru -0.02 0.04 -8.54; Ru 5.39 1.60 -6.44; Ru 5.38 -3.08 -6.42; Ti -2.85 5.20 6.69; Ti -7.05 3.26 4.43; Ru -2.70 0.05 -8.53; Ru -1.38 -2.32 -8.54; Ru 1.30 -2.30 -8.57; Ru 2.68 0.04 -8.56; Ru 1.33 2.39 -8.55; Ru -1.37 2.40 -8.57; Ti 0.12 -0.55 9.01; Ru 4.03 -5.43 -6.45; Ru 6.74 -0.74 -6.43; Ti 5.47 -3.47 6.74; Ti -2.00 1.68 9.01; Ti 0.74 2.56 9.01; Ti -6.53 1.60 6.72; Ti -2.82 -1.17 9.02; Ti 3.12 0.47 9.01; Ti 2.26 -2.48 9.01; Ti -0.76 -3.35 9.04; Ru 4.01 -2.29 -8.53; Ru -0.03 -4.66 -8.57; Ru 4.05 2.36 -8.56; Ru -4.06 2.38 -8.57; Ti -5.77 4.44 6.69; Ru 2.67 -4.63 -8.56; Ru 5.41 0.04 -8.53; Ru 8.09 -4.65 -4.28; Ti -1.25 4.73 9.04; Ti -4.83 1.11 9.04; Ti -4.08 3.95 8.95; Ru 6.73 -5.43 -6.44; Ru 8.09 -3.10 -6.43; Ru -1.33 -0.79 -10.70; Ti -5.69 -1.77 9.02; Ru 1.33 -0.71 -10.72; Ru 0.00 1.59 -10.72; Ru 5.37 -4.62 -8.54; Ru 6.74 -2.30 -8.51; Ru 2.65 1.60 -10.72; Ru -2.66 1.60 -10.72; Ru -0.08 -3.12 -10.73; Ru 2.65 -3.02 -10.72; Ru 4.06 -0.67 -10.70; Ti -8.66 3.72 6.74; Ti -7.09 3.29 9.01; Ru 1.33 -5.42 -10.69; Ru 5.45 1.59 -10.73; Ru 5.35 -2.97 -10.64; Ru 4.02 -5.34 -10.73; Ru 8.09 -4.67 -8.53; Ru 9.44 -5.44 -6.44; Ru 6.84 -0.76 -10.64; Ru 8.01 -3.15 -10.64; Ru 6.66 -5.43 -10.70; Ti -9.14 5.42 9.02; Ru 9.40 -5.47 -10.72"}, "run_times": ["relaxations with the learned potential PET-MAD, which propose the guest's sites, 3 runs (96 to 148 atoms): 149 to 264 s each on 16 vCPUs (AMD EPYC, Intel Xeon).", "r²SCAN relaxation, 14 runs (96 to 148 atoms): 79 to 885 s each on 8 vCPUs (AMD EPYC, AMD EPYC 9755, Intel Xeon 6975P-C).", "r²SCAN single point, with a search for lower electronic states, in the DFT code, 2 runs (96 atoms): 659 to 1,020 s each on 8 vCPUs (AMD EPYC).", "PBEsol stresses of the perfect crystal, for its lattice, in the DFT code (2 atoms): 13 s on 16 vCPUs (AMD EPYC).", "PBEsol single point, with a search for lower electronic states, in the DFT code, 2 runs (96 atoms): 295 to 375 s each on 8 vCPUs (AMD EPYC).", "RPBE stresses of the perfect crystal, for its lattice, in the DFT code (2 atoms): 13 s on 16 vCPUs (AMD EPYC).", "RPBE single point, with a search for lower electronic states, in the DFT code, 2 runs (96 atoms): 255 to 399 s each on 8 vCPUs (AMD EPYC).", "r²SCAN single point, with a search for lower electronic states, in the DFT code, 9 runs (148 atoms): 992 to 2,448 s each on 16 vCPUs (AMD EPYC, AMD EPYC 9755, Intel Xeon, Intel Xeon 6975P-C).", "PBEsol single point, with a search for lower electronic states, in the DFT code, 2 runs (148 atoms): 884 to 1,827 s each on 16 vCPUs (Intel Xeon, Intel Xeon Platinum 8259CL).", "RPBE single point, with a search for lower electronic states, in the DFT code, 2 runs (148 atoms): 794 to 2,495 s each on 16 vCPUs (AMD EPYC 9755, Intel Xeon).", "r²SCAN relaxation (148 atoms): 23 s on one H200.", "r²SCAN relaxation, 4 runs (148 to 149 atoms): 28 to 89 s each on one H100.", "r²SCAN relaxation (148 atoms): 879 s on 16 vCPUs (AMD EPYC).", "r²SCAN single point, with a search for lower electronic states, in the DFT code (148 atoms): 45 s on one H200.", "r²SCAN single point, with a search for lower electronic states, in the DFT code, 2 runs (148 to 149 atoms): 66 to 85 s each on one H100.", "PBEsol single point, with a search for lower electronic states, in the DFT code, 2 runs (148 to 149 atoms): 30 to 34 s each on one H100.", "PBEsol single point, with a search for lower electronic states, in the DFT code (148 atoms): 1,338 s on 32 vCPUs (Intel Xeon).", "RPBE single point, with a search for lower electronic states, in the DFT code, 2 runs (148 to 149 atoms): 30 to 33 s each on one H100.", "RPBE single point, with a search for lower electronic states, in the DFT code (148 atoms): 886 s on 32 vCPUs (Intel Xeon)."]}